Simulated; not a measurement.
{"formula": "Ta2NiRuSn2", "space_group": "I-42d", "property": "Seebeck coefficient against doping and temperature", "of": {"carriers": "electrons"}, "method": {"name": "Boltzmann equation at a constant relaxation time, on HSE06's bands with spin–orbit coupling, as our own script fitted them to its levels and r²SCAN's", "program": "The DFT code and BoltzTraP2 26.3.1", "known_error": "In our tests on 16 doped crystals with gaps under 1 eV in r²SCAN, it missed 66 measured coefficients by 20 μV/K in the median, and nine in ten by under 70."}, "notes": ["In an intermetallic compound of a transition metal, HSE06 can make the gap far too wide.", "The undoped values hang on the gap, and the coefficient above all on the assumption that electrons and holes have the same relaxation time. At 300 K they hold only for a perfect crystal, since a real one's defects can outnumber so few carriers.", "Each mass is that of one parabolic band with as many electrons and the same conductivity or Seebeck coefficient. Those are of the electrons alone, and count the undoped crystal's own among them.", "The values without an axis are for grains of all orientations side by side.", "While one sign of carrier conducts, the coefficient depends on how the relaxation time changes with energy, and not on its length. The second set of values has scattering in proportion to the density of states, which in doped crystals missed measurements by more, nearly always falling short, and sometimes had the wrong sign.", "The highest power factor is sought among the dopings of 10¹⁷ to 10²¹ per cm³ that give the coefficient the carriers' own sign, and leave the Fermi level within 0.5 eV of the gap.", "Doping only moves the Fermi level in the static crystal's bands, which is crude at 10²¹ per cm³. Phonon drag and polarons are left out, and whether the crystal can be so doped or so heated isn't calculated.", "The remaining notes are on the crystal's structure and ground state.", "In an intermetallic compound, boride, carbide or silicide of a transition metal, the gap in r²SCAN can be too wide as well as too narrow."], "values": {"net_doping_per_cm3": [1e+18, 1e+19, 1e+20, 1e+21], "seebeck_coefficient_microvolt_per_K": {"300 K": [-482, -288, -120, -35], "600 K": [-563, -383, -197, -67], "900 K": [-233, -401, -249, -94]}, "seebeck_coefficient_with_scattering_by_density_of_states_microvolt_per_K": {"300 K": [null, null, -79, -18], "600 K": [-502, -325, -143, -36], "900 K": [-248, -348, -190, -53]}, "seebeck_coefficient_by_axis_microvolt_per_K": {"a": {"300 K": [-484, -289, -119, -36], "600 K": [-566, -384, -197, -68], "900 K": [-260, -405, -250, -95]}, "c": {"300 K": [null, null, -121, -29], "600 K": [-548, -380, -195, -60], "900 K": [-117, -377, -244, -89]}}, "conductivity_over_relaxation_time_1e18_per_ohm_m_s": {"300 K": [0.046, 0.45, 4.3, 34], "600 K": [0.043, 0.42, 4.0, 33], "900 K": [0.16, 0.42, 3.8, 32]}, "conductivity_over_relaxation_time_by_axis_1e18_per_ohm_m_s": {"a": {"300 K": [0.057, 0.57, 5.3, 42], "600 K": [0.054, 0.52, 5.0, 42], "900 K": [0.2, 0.53, 4.7, 41]}, "c": {"300 K": [null, null, 2.1, 16], "600 K": [0.022, 0.21, 2.0, 15], "900 K": [0.093, 0.21, 1.8, 15]}}, "undoped_seebeck_coefficient_microvolt_per_K": {"300 K": null, "600 K": -137, "900 K": -155}, "undoped_seebeck_coefficient_with_scattering_by_density_of_states_microvolt_per_K": {"300 K": null, "600 K": null, "900 K": -191}, "undoped_seebeck_coefficient_by_axis_microvolt_per_K": {"a": {"300 K": null, "600 K": -200, "900 K": -186}, "c": {"300 K": null, "600 K": null, "900 K": -28}}, "undoped_conductivity_over_relaxation_time_1e18_per_ohm_m_s": {"300 K": 5.7e-06, "600 K": 0.0088, "900 K": 0.15}, "undoped_conductivity_over_relaxation_time_by_axis_1e18_per_ohm_m_s": {"a": {"300 K": 6.4e-06, "600 K": 0.01, "900 K": 0.18}, "c": {"300 K": 4.2e-06, "600 K": 0.0059, "900 K": 0.09}}, "undoped_carriers_of_each_sign_per_cm3": {"300 K": 66000000000000.0, "600 K": 1.3e+17, "900 K": 2.6e+18}, "fermi_level_above_the_conduction_band_bottom_eV": {"300 K": [-0.08, -0.02, 0.07, 0.32], "600 K": [-0.22, -0.1, 0.04, 0.31], "900 K": [-0.29, -0.2, -0.01, 0.29]}, "conductivity_mass_in_electron_masses": {"300 K": [0.61, 0.62, 0.66, 0.84], "600 K": [0.67, 0.68, 0.7, 0.86], "900 K": [0.73, 0.73, 0.75, 0.88]}, "seebeck_mass_in_electron_masses": {"300 K": [0.92, 0.92, 0.97, 1.2], "600 K": [0.98, 0.98, 1.0, 1.1], "900 K": [1.0, 1.0, 1.0, 1.1]}, "highest_power_factor_over_relaxation_time_1e10_W_per_m_K2_s": {"300 K": 6.1, "600 K": 17, "900 K": 31}, "doping_at_that_power_factor_per_cm3": {"300 K": 8e+19, "600 K": 3e+20, "900 K": 5e+20}, "seebeck_coefficient_at_that_power_factor_microvolt_per_K": {"300 K": -131, "600 K": -128, "900 K": -139}, "gap_of_these_bands_eV": 0.64}, "structure": {"cell": {"a": 6.077, "c": 12.111}, "sites": [["Ta", "8d", 0.2524, 0.25, 0.125], ["Ni", "4a", 0, 0, 0], ["Ru", "4b", 0, 0, 0.5], ["Sn", "8d", 0.7621, 0.25, 0.125]], "relaxed_in": "r²SCAN", "starting_structure": "a calculated one from the Open Quantum Materials Database"}, "ground_state": {"method": "r²SCAN", "program": "dft", "energy_above_hull_meV_per_atom": 0, "magnetic_order": "none"}, "notes_on_the_results": {"notes": ["The bands are r²SCAN's, corrected by a fit to HSE06's own levels at 35 k-points. Near the edges the fit misses a point that is left out of it by about 7 meV, on average.", "The bands have a gap of 0.64 eV, against a gap of 0.42 eV in r²SCAN with spin–orbit coupling. HSE06 was made self-consistent on a thin k-mesh, which can widen a narrow gap by about 0.05 eV.", "Within 0.3 eV of their bottom, the conduction bands have minima at a point near k = (0, 0, 0.83) (2 valleys). Here k is in the reciprocal axes of the conventional cell. Valleys with a barrier of under 15 meV between them count as one. Where two bands cross, the interpolation can make the crossing look like a valley.", "The sums count the calculated bands' states within 1.2 eV of the band edges, with BoltzTraP2's limit on the Fermi function's argument (fd._FD_XMAX) set to 60. For the second set, our script finds the mean squared velocity at each energy in bins of 0.005 meV, on up to eight randomly shifted k-meshes.", "BoltzTraP2 interpolated the bands from 103 k-points that symmetry leaves distinct, and misses further points near the edges by about 2 meV. As a check, the sums were repeated with those further points in the interpolation, with other random shifts. That changes the given tables of Seebeck coefficients and conductivities by 9% or less, with a coefficient's size taken as at least 86 μV/K and at most 500. Any that it changes by over 10%, or doesn't give, is null, as is an axis's coefficient wherever its conductivity is. So is any mass or power factor that rests on one, or itself changes by over 10%, or whose best doping isn't settled.", "The undoped crystal's own electrons and holes change the coefficient by 10 μV/K or more up to 10¹⁸ per cm³ at 600 K and up to 10¹⁹ at 900 K, and the second set's often at heavier doping and lower temperature too. Those values hang on the gap, and on giving electrons and holes the same relaxation time."]}, "run_times": {"this_property": ["r²SCAN+SOC single point with band energies, 5 runs (12 atoms, 75 k-points): from 8 s (bands at 6 k-points) to 1.7 min (bands at 79 k-points) on 16 vCPUs, summing to 2.9 min.", "Gaussian-process model of a hybrid's correction to the bands, 3 runs: 1 to 2 s each on 4 vCPUs (AMD EPYC), summing to 5 s.", "HSE06+SOC single point with band energies, 3 runs (12 atoms, 16 k-points, light settings): from 2.4 min (bands at 12 k-points) to 6.7 min (bands at 9 k-points) on 16 vCPUs, summing to 15 min.", "BoltzTraP2, band interpolation and Boltzmann transport, 2 runs (12 atoms, 24 bands): 22 s (103 irreducible k-points) and 23 s (139 irreducible k-points) on 4 vCPUs (Intel Xeon).", "BoltzTraP2, band interpolation and search for valleys (12 atoms, 24 bands, 103 irreducible k-points): 3 s on 4 vCPUs (AMD EPYC).", "Together these used 4.9 vCPU-hours."]}}